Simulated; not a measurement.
{"formula": "Ge2As2Se5", "space_group": "P-3m1", "property": "one free layer's structure and bands, and the energy to peel it off the crystal", "method": {"name": "r²SCAN+rVV10, with HSE06 for the gap that is marked so", "program": "dft", "known_error": "In our tests its exfoliation energies lay within the wide scatter of measurements for three crystals and 35% under the one measurement for a fourth, the gaps of 11 monolayers were on average a fifth narrower than tunnelling spectra give on a substrate (which itself narrows them), and the ionisation energies of three dichalcogenides were within 0.15 eV of the usual values on a substrate, so that with the narrow gaps their affinities came out 0.4 to 0.6 eV too large, while wide-gap BN's ionisation energy was 1.5 eV too small. Those tests were all without HSE06."}, "notes": ["The layer's values leave out spin–orbit coupling.", "The shortest contact between the crystal's layers is Se–Se.", "The layer was relaxed with about 14 Å of vacuum between its images, keeping its symmetry, and wasn't tested for distortions or unstable vibrations. Its cell is converged to about 0.3% by its stress, with any steps made between relaxations in fixed cells.", "The space group and the ground state are the bulk crystal's, as are the sizes of the errors in the later notes, though their warnings about the method hold for the layer too."], "caution": "Some of these results are doubtful; see the notes after them.", "values": {"exfoliation_energy_meV_per_Å2": 20.3, "exfoliation_energy_meV_per_atom": 29, "layer_band_gap_eV": 0.62, "layer_gap_is_direct": null, "layer_least_direct_gap_eV": 0.65, "layer_least_direct_gap_at": "a point 0.1 of the way from Γ to M", "layer_band_gap_hse06_eV": 0.8, "layer_ionisation_energy_eV": 5.08, "layer_electron_affinity_eV": 4.46, "layer_magnetic_order": "none", "layer_thickness_between_outermost_nuclei_Å": 12.92, "layer_strain_when_freed_percent": -0.2, "layer_spacing_in_the_crystal_Å": 15.82, "shortest_contact_between_layers_Å": 3.66}, "structure": {"free_layer": {"layer_group_in_its_standard_setting": "p-3m1", "cell": {"a": 3.841, "b": 3.841, "gamma": 120.0}, "columns": ["element", "x", "y", "height_Å"], "atoms": [["Ge", 0.3333, 0.6667, -1.677], ["Ge", 0.6667, 0.3333, 1.677], ["As", 0.0, 0.0, -5.066], ["As", 0.0, 0.0, 5.066], ["Se", 0.3333, 0.6667, -6.462], ["Se", 0.6667, 0.3333, -3.296], ["Se", 0.0, 0.0, 0.0], ["Se", 0.3333, 0.6667, 3.296], ["Se", 0.6667, 0.3333, 6.462]], "relaxed_in": "r²SCAN+rVV10"}, "bulk_crystal": {"cell": {"a": 3.849, "c": 15.819}, "sites": [["Ge", "2d", "1/3", "2/3", 0.1059], ["As", "2c", 0, 0, 0.3195], ["Se", "1a", 0, 0, 0], ["Se", "2d", "1/3", "2/3", 0.408], ["Se", "2d", "1/3", "2/3", 0.7919]], "relaxed_in": "r²SCAN+rVV10", "starting_structure": "a calculated one from the Alexandria database"}}, "ground_state": {"method": "r²SCAN+rVV10", "program": "dft", "energy_above_hull_meV_per_atom": 98, "magnetic_order": "none"}, "notes_on_the_results": {"notes": ["The layer's gap comes out indirect, with its valence top at a point 0.1 of the way from Γ to K and its conduction bottom at a point 0.1 of the way from Γ to M, but by under 0.1 eV, too little for the method to settle.", "In HSE06, by the DFT code, at the same positions and without spin–orbit coupling, the layer's gap is 0.80 eV, direct or nearly so. The crystal's gap in HSE06 is 0.74 eV.", "The remaining notes are on the crystal's structure and ground state.", "At its size, the gap in r²SCAN+rVV10 is typically 20 to 40% too narrow, by our tests, and can be under half the real one."]}, "run_times": {"this_property": ["r²SCAN+rVV10 single point, 6 runs (9 atoms): from 7 s (64 k-points, cell with vacuum) to 19 s (192 k-points) on 4 vCPUs (AMD EPYC), summing to 76 s.", "r²SCAN+rVV10 single point (9 atoms, 192 k-points): 7 s on 16 vCPUs (AMD EPYC).", "r²SCAN+rVV10 relaxation in a fixed cell, 3 runs (9 atoms, 64 k-points, cell with vacuum): from 6 s (4 steps) to 9 s (5 steps) on 16 vCPUs (AMD EPYC), summing to 22 s.", "r²SCAN+rVV10 single point with band energies, 3 runs (9 atoms, 64 k-points, cell with vacuum): from 7 s (bands at 52 k-points) to 12 s (bands at 78 k-points) on 16 vCPUs, summing to 29 s.", "r²SCAN+rVV10 single point with band energies (9 atoms, 64 k-points, bands at 30 k-points, cell with vacuum): 16 s on 4 vCPUs (AMD EPYC).", "HSE06 single point with band energies, 2 runs (9 atoms): 31 s (98 k-points, bands at 6 k-points) and 36 s (49 k-points, bands at 5 k-points, cell with vacuum) on 16 vCPUs (AMD EPYC).", "Together these used 39 vCPU-minutes."]}}